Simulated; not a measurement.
{"formula": "ZnSe", "space_group": "P6_3mc", "property": "refractive index and optical absorption", "method": {"name": "r²SCAN by independent particles, moved to HSE06's gap, without excitons, local fields, phonons or spin–orbit coupling", "program": "dft", "known_error": "In our tests on 54 crystals with direct gaps over 1.2 eV, it missed the refractive index measured below the gap by 3% on average, while Abbe numbers were about a quarter too high, and absorption near the edge was often only half the measured."}, "notes": ["The onsets share the error of HSE06's gap. In our tests on 150 semiconductors to which it gave 1 to 4 eV, HSE06 missed the measured gap by 0.3 eV on average, and was up to about 1 eV too narrow in ionic ones.", "The remaining notes are on the crystal's structure and ground state.", "The gap in r²SCAN is typically 20 to 30% too narrow, by our tests."], "caution": "Some of these results are doubtful; see the notes after them.", "values": {"refractive_index_at_long_wavelengths": 2.45, "electronic_permittivity": 5.99, "refractive_index_at_589_nm": 2.61, "refractive_index_at_589_nm_by_polarisation": {"across c": 2.6, "along c": 2.62}, "birefringence_at_long_wavelengths": 0.018, "birefringence_at_589_nm": 0.017, "abbe_number": null, "onset_of_direct_absorption_at_1_per_μm_eV": 2.51, "onset_above_band_gap_eV": 0.05, "onset_of_direct_absorption_at_10_per_μm_eV": 3.92, "direct_absorption_at_589_nm_per_μm": 0, "efficiency_of_an_ideal_solar_cell_0.5_μm_thick_by_direct_absorption_percent": 12.0}, "measured": ["Measured on ZnSe (zinc blende, F-43m): electronic permittivity 5.75.", "Measured on ZnSe (cubic, F-43m): electronic permittivity 5.9.", "Measured on ZnSe (F-43m): electronic permittivity 5.7.", "Measured on ZnSe (F-43m): refractive index 2.4 (at 2500 nm).", "Measured on ZnSe (F-43m): refractive index 2.41 (at 10600 nm).", "Measured on ZnSe (F-43m): refractive index 2.4 (infrared).", "Measured on ZnSe (cubic, F-43m): refractive index 2.6 (single crystal, at 633 nm).", "Measured on ZnSe (phase not stated): refractive index 2.66 (single crystal, at 550 nm, cubic).", "Measured on ZnSe (zincblende, F-43m): refractive index 2.43 (at 1400 nm, 300 K)."], "structure": {"cell": {"a": 4, "c": 6.57}, "sites": [["Zn", "2b", "1/3", "2/3", 0], ["Se", "2b", "1/3", "2/3", 0.374]], "relaxed_in": "r²SCAN", "starting_structure": "a measured one from the Crystallography Open Database"}, "ground_state": {"method": "r²SCAN", "program": "dft", "energy_above_hull_meV_per_atom": 0, "magnetic_order": "none"}, "notes_on_the_results": {"notes": ["Every transition is moved up by 0.54 eV, which makes the least direct gap 2.46 eV, as in HSE06. That is also its band gap.", "The transition across r²SCAN's least direct gap, at Γ, is allowed: its Kane energy 2|p|²/m is 8.3 eV, as a mean over polarisations (12 across c and 0.00 along c). That is summed over the 2 transitions within about 0.03 eV of the lowest. Another strong transition lies only 0.09 eV higher, and isn't counted.", "Some polarisation reaches 1 per μm at 2.48 eV, and at 2.57 eV all of them do, a spread of 0.08 eV. By axis, it is first reached at 2.48 eV across c and 2.57 eV along c.", "Up to 9 eV, the mean ε₂, smoothed, has peaks of 12 at 5.7 eV and 12 at 7.4 eV.", "The mean index rises by 0.1989 from 656 to 486 nm, for an Abbe number of 8.1, which doesn't count, since the crystal absorbs at or near those wavelengths.", "Sunlight (AM1.5G) offers 6.7 mA/cm² above the band gap of 2.46 eV, of which a film 500 nm thick on a mirror, with no reflection at its front, absorbs 6.0. With only the radiative loss of a perfect absorber with that gap, a film's efficiency would be 12.0%.", "Spin–orbit coupling, which is left out, narrows the least direct gap by 0.14 eV, and may move the onsets by as much."]}, "run_times": {"this_property": ["HSE06 single point (4 atoms, 144 k-points): 9 s on 16 vCPUs (AMD EPYC).", "r²SCAN single point with independent-particle optics, 2 runs (4 atoms, 245 k-points): 7 s (1 k-point for the optics, 8 empty bands) and 50 s (18 empty bands) on 4 vCPUs (Intel Xeon).", "Together these used 6.2 vCPU-minutes."]}}